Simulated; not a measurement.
{"formula": "NbCrFe", "space_group": "Imma", "property": "relaxed structure and formation energy", "method": {"name": "r²SCAN", "program": "dft", "known_error": "On magnetic metals in our tests, it missed measured formation enthalpies by 0.08 eV per atom and volumes by 2% on average. Its competing phases and elements may have used any of our builds. Put on one zero, their energies agreed within 0.13 meV per atom in nine of ten, but about one magnetic run in fifty ended in another state."}, "notes": ["A learned potential took the relaxation's first steps, and DFT finished it. No distortion of lower symmetry was looked for, except any that an order of spins or orbitals brings, so the crystal may be unstable against one.", "The hull is built from a list of measured and predicted phases of these elements, in the same method. Most of those were relaxed by a learned potential and then loosely by DFT, which in a few left the potential's cell as it was.", "In our tests the cohesive energies of 22 transition metals missed by 0.4 eV per atom on average, and a compound carries its elements' errors in proportion.", "The states at the Fermi level are averaged over about 0.1 eV.", "The formation energy is relative to bcc Nb, antiferromagnetic bcc Cr and ferromagnetic bcc Fe.", "r²SCAN puts the magnetic metals Cr, Fe and Co too low in energy beside many of their compounds, so one that has been made can seem unstable, most of all where that element is among its competing phases. In our tests, the formation energies of CoSb, Co₂P, Zr₂Co, HfCo₂, FeGe, FeSi and Cr₃Si lay about 0.1 to 0.2 eV per atom above measured ones, but those of Pt's alloys with Cr or Fe (CrPt₃, FePt, FePt₃ and Fe₃Pt) lay about as far below.", "r²SCAN can give a metal moments that are too large, or that the real one lacks, and can choose the wrong order."], "caution": "Some of these results are doubtful; see the notes after them.", "structure": {"cell": {"a": 4.797, "b": 4.864, "c": 7.037}, "sites": [["Nb", "4e", 0, 0.25, 0.6237], ["Cr", "4c", 0.25, 0.25, 0.25], ["Fe", "4a", 0, 0, 0]], "relaxed_in": "r²SCAN", "before_relaxation": {"source": "a calculated one from the Alexandria database", "space_group": "Imma", "cell": {"a": 4.755, "b": 4.936, "c": 6.88}, "sites": [["Nb", "4e", 0, 0.25, 0.6246], ["Cr", "4c", 0.25, 0.25, 0.25], ["Fe", "4a", 0, 0, 0]]}}, "values": {"formation_energy_eV_per_atom": 0.087, "energy_above_hull_meV_per_atom": 108, "cohesive_energy_eV_per_atom": 4.77, "band_gap_eV": 0.0, "states_at_fermi_level_per_eV_per_atom": 0.89, "unenhanced_sommerfeld_coefficient_mJ_per_K2_per_mol_of_atoms": 2.1, "density_g_per_cm3": 8.12, "volume_Å3_per_atom": 13.68, "magnetic_order": "antiferromagnetic", "kind_of_order_is_decided_in_this_method": true, "net_moment_μB_per_formula_unit": 0.0, "dimensions_of_bonding": 3, "is_polar": false, "nearest_neighbours_Å": {"Cr–Cr": 2.4, "Fe–Fe": 2.43, "Nb–Fe": 2.83}, "neighbours": {"Nb": "6 Fe (4 at 2.83 and 2 at 2.91 Å), 6 Cr (4 at 2.85 and 2 at 2.89 Å) and 4 Nb at 2.99 Å", "Cr": "2 Cr at 2.40 Å, 4 Fe at 2.45 Å and 6 Nb (4 at 2.85 and 2 at 2.89 Å) [icosahedron]", "Fe": "2 Fe at 2.43 Å, 4 Cr at 2.45 Å and 6 Nb (4 at 2.83 and 2 at 2.91 Å) [icosahedron]"}, "lowest_mixture_of_other_formulas": [{"formula": "Nb6Fe7", "space_group": "R-3m", "share_of_atoms": 0.619, "formation_energy_eV_per_atom": -0.033, "structure_is_from": "the Materials Project"}, {"formula": "Cr", "share_of_atoms": 0.333}, {"formula": "Nb", "share_of_atoms": 0.048}], "energy_above_that_mixture_meV_per_atom": 108}, "notes_on_the_results": {"notes": ["Another structure of this formula, one from the Materials Project in space group Amm2, lies 7 meV per atom below the crystal. That structure has a formation energy of 0.080 eV per atom and 13.7 Å³ per atom, and is listed with 12 atoms in its primitive cell. On its own mesh of k-points, that structure's gap is zero in r²SCAN.", "In its magnetic order, a distortion strains the crystal by up to 1.5%, which is averaged out in the structure that is given."]}, "run_times": {"relaxation_and_ground_state": ["The learned potential PET-OMat, first guess at the structure, which DFT may not use (6 atoms): 12 s on 4 vCPUs (AMD EPYC).", "r²SCAN single point, 12 runs: from 11 s (6 atoms, 5×5×5 k-mesh, spin-polarised) to 96 s (12 atoms, 256 k-points, spin-polarised, light settings) on 4 vCPUs (Intel Xeon), summing to 7.9 min.", "r²SCAN single point, 10 runs (spin-polarised): from 7 s (6 atoms, 480 k-points, light settings) to 47 s (12 atoms, 256 k-points, light settings) on 16 vCPUs, summing to 4.0 min.", "r²SCAN relaxation, 7 runs (spin-polarised): from 13 s (6 atoms, 8×8×8 k-mesh, 4 steps) to 37 s (12 atoms, 240 k-points, 8 steps) on 16 vCPUs, summing to 2.4 min.", "r²SCAN single point, 2 runs (spin-polarised, light settings): 84 s (6 atoms, 480 k-points) and 2.4 min (12 atoms, 256 k-points) on 4 vCPUs (Intel Xeon).", "r²SCAN single point with band energies (12 atoms, 540 k-points, bands at 392 k-points, spin-polarised): 75 s on 16 vCPUs (Intel Xeon).", "Together these used 2.8 vCPU-hours."]}}